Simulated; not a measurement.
{"formula": "K2CeSbSe4", "space_group": "P2/m", "property": "relaxed structure and formation energy", "method": {"name": "r²SCAN+rVV10", "program": "dft"}, "notes": ["A learned potential took the relaxation's first steps, and DFT finished it. No distortion of lower symmetry was looked for, except any that an order of spins or orbitals brings, so the crystal may be unstable against one.", "The values with spin–orbit coupling rest on a further run, with no atom moved and the spins started along c. All the others leave it out.", "The hull is built from a list of measured and predicted phases of these elements, in the same method. Most of those were relaxed by a learned potential and then loosely by DFT, which in a few left the potential's cell as it was.", "A label such as K1 counts that element's sites, in the structure's order.", "The formation energy is relative to bcc K, fcc Ce, rhombohedral Sb and trigonal Se.", "Our list of phases has no other structure of this formula, so none was compared.", "r²SCAN leaves the 4f electron of trivalent Ce at the Fermi level, which can make an insulator a metal. A partly filled 4f shell has several states in r²SCAN, and a calculation can end in one that is up to 0.1 eV per atom above the lowest.", "Its gap is called direct or indirect in the zone of the magnetic cell, which is twice as large as the crystal's primitive cell and folds its bands.", "Beside the open 4f shell of trivalent Ce, Eu or Yb, the gap in r²SCAN+rVV10 usually opens at the 4f levels, and was 4 to 8 times too narrow in our tests on five oxides.", "r²SCAN+rVV10 can choose the wrong magnetic order, or give one to a crystal that really has none.", "The moment on Ce is the spin alone, without the orbital moment, which opposes the spin and is usually larger."], "caution": "Some of these results are doubtful; see the notes after them.", "values": {"formation_energy_eV_per_atom": -1.404, "energy_above_hull_meV_per_atom": 17, "cohesive_energy_eV_per_atom": 3.88, "band_gap_eV": 0.5, "gap_is_direct": true, "least_direct_gap_eV": 0.5, "density_g_per_cm3": 4.54, "volume_Å3_per_atom": 30.01, "magnetic_order": "antiferromagnetic", "kind_of_order_is_decided_in_this_method": false, "net_moment_μB_per_formula_unit": 0.0, "formation_energy_with_spin_orbit_eV_per_atom": -1.399, "band_gap_with_spin_orbit_eV": 0.42, "dimensions_of_bonding": 3, "is_polar": false, "nearest_neighbours_Å": {"Sb–Se": 2.9, "Ce–Se": 2.97, "K–Se": 3.27}, "neighbours": {"K1": "6 Se (4 at 3.32 and 2 at 3.33 Å) [KSe₆ octahedron, angles 80 to 100°]", "K2": "6 Se at 3.27 Å [KSe₆ octahedron, angles 80 to 100°]", "Ce": "6 Se (4 at 2.97 and 2 at 2.98 Å) [CeSe₆ octahedron, angles 85 to 95°]", "Sb": "6 Se (2 at 2.90 and 4 at 2.92 Å) [SbSe₆ octahedron, angles 86 to 94°]", "Se1": "1 Sb at 2.90 Å, 2 Ce at 2.97 Å and 3 K (2 at 3.27 and 1 at 3.33 Å)", "Se2": "2 Sb at 2.92 Å, 1 Ce at 2.98 Å and 3 K (1 at 3.27 and 2 at 3.32 Å)"}, "lowest_mixture_of_other_formulas": [{"formula": "KCeSe2", "space_group": "R-3m", "share_of_atoms": 0.5, "formation_energy_eV_per_atom": -2.028, "structure_is_by_analogy": true}, {"formula": "KSbSe2", "space_group": "P-1", "share_of_atoms": 0.5, "formation_energy_eV_per_atom": -0.814, "structure_is_from": "the Materials Project"}], "energy_above_that_mixture_meV_per_atom": 17}, "structure": {"cell": {"a": 7.435, "b": 4.278, "c": 7.938, "beta": 108.02}, "sites": [["K", "1a", 0, 0, 0], ["K", "1e", 0.5, 0.5, 0], ["Ce", "1f", 0, 0.5, 0.5], ["Sb", "1g", 0.5, 0, 0.5], ["Se", "2m", 0.2448, 0, 0.7129], ["Se", "2n", 0.2694, 0.5, 0.2895]], "relaxed_in": "r²SCAN+rVV10", "before_relaxation": {"source": "a calculated one from the Alexandria database", "space_group": "P2/m", "cell": {"a": 7.485, "b": 4.347, "c": 8.044, "beta": 108.1}, "sites": [["K", "1a", 0, 0, 0], ["K", "1e", 0.5, 0.5, 0], ["Ce", "1f", 0, 0.5, 0.5], ["Sb", "1g", 0.5, 0, 0.5], ["Se", "2m", 0.2397, 0, 0.708], ["Se", "2n", 0.2684, 0.5, 0.2942]]}}, "notes_on_the_results": {"notes": ["A run with spin–orbit coupling can settle in several states, so it was started both afresh and from the saved density of a run without the coupling. The start from the density gives the values with the coupling, since it ended 58 meV per Ce atom below the fresh start, which had a gap of 0.39 eV. These starts can't rule out a still lower state. Each run that read the density was on the DFT code, and its time includes a repeat of the run that saved it.", "Through its 6 Se, Ce shares edges with 2 Ce and 4 Sb. Through its 6 Se, Sb shares edges with 4 Ce and 2 Sb. That count leaves out K.", "The magnetic order is undecided, since the lowest states are too close to rank with confidence."], "on_the_method": {"known_error": "On compounds with a large volume per atom in our tests, it missed measured formation enthalpies by 0.06 eV per atom and volumes by 1.7% on average. Its competing phases and elements may have used any of our builds. Put on one zero, their energies agreed within 0.13 meV per atom in nine of ten, but about one magnetic run in fifty ended in another state."}}, "run_times": {"relaxation_and_ground_state": ["The learned potential PET-MAD, first guess at the structure, which DFT may not use (8 atoms): 9 s on 4 vCPUs (AMD EPYC).", "r²SCAN+rVV10 single point (8 atoms, 36 k-points, spin-polarised): 45 s on 4 vCPUs (AMD EPYC).", "r²SCAN+rVV10 single point, 17 runs (spin-polarised): from 18 s (8 atoms, 140 k-points, light settings) to 5.7 min (16 atoms, 192 k-points) on 16 vCPUs, summing to 26 min.", "r²SCAN+rVV10 relaxation (8 atoms, 80 k-points, spin-polarised, 6 steps): 2.2 min on 16 vCPUs (Intel Xeon).", "r²SCAN+rVV10 single point (8 atoms, 140 k-points, light settings): 23 s on 4 vCPUs (Intel Xeon).", "r²SCAN+rVV10 single point with band energies, 3 runs (16 atoms, spin-polarised): from 50 s (30 k-points, bands at 11 k-points) to 6.7 min (192 k-points, bands at 106 k-points) on 16 vCPUs (Intel Xeon), summing to 14 min.", "r²SCAN+rVV10+SOC single point with band energies, 2 runs (16 atoms, 30 k-points): 34 min (bands at 11 k-points) and 56 min (with a search for the band edges over many further k-points) on 16 vCPUs (Intel Xeon).", "r²SCAN+rVV10+SOC single point with band energies (16 atoms, 30 k-points, bands at 11 k-points): 15 min on 4 vCPUs (Intel Xeon).", "Together these used 36 vCPU-hours."]}}